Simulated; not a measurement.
{"subject": "Diffusion of one Pb adatom on TiN(111), with a full layer of O in the places of the next N", "series": ["Adatoms on TiN(111), with a full layer of O in the places of the next N, in which the adatom changes"], "substrate": "The cell has Ti₄₈N₃₆O₂₄ and one adatom, in 10.35 × 10.35 Å at 120°, and is 24.7 Å high. The slab was cut from the bulk crystal, with 7 atomic layers, of which 4 are Ti. The lowest 3 are held at the bulk's places. A held layer of O covers its back. Its lattice constants are r²SCAN+rVV10's. The full, ordered layer is an idealised ending. The clean slab was relaxed in each semilocal method, also from one random shake, which found nothing lower by over 0.02 eV.", "method": {"r²SCAN+rVV10": "Plane-wave PAW in the DFT code, with a cutoff of 570 eV (the middle of a smooth one), 3 × 3 k-points centred on Γ, Gaussian smearing of 0.15 eV extrapolated to zero, and a dipole correction. Sites and saddles were run without spin, unless a test of each found a lower magnetic state. Each site and saddle is converged to 0.03 eV/Å on DFT's own forces, and each saddle's DFT curvature along its path is negative or nearly zero, unless a doubt says otherwise. Forces had an SCF tolerance of 1e-6 eV an atom, which is looser than the default. Each energy had the default, and the program's search for lower electronic states.", "rev-vdW-DF2": "Converged in the same way in the same cell, with a cutoff of 510 eV. Its points began at r²SCAN+rVV10's, and it had no search of its own for other sites or paths.", "RPBE": "Converged in the same way in the same cell, with a cutoff of 510 eV. Its points began at r²SCAN+rVV10's, and it had no search of its own for other sites or paths.", "search": "The learned potential PET-MAD-S v1.6.0 and then PET-OMAD-S v1.0.0, corrected to this case's 12 r²SCAN+rVV10 points, proposed the structures. From 6 unlike places it found 2 sites and traced 1 path between sites. Exchange with the surface's atoms isn't covered. Every energy here is DFT's, but which sites a saddle joins, and the stability of each point in other directions, rest on that corrected potential.", "left_out": "The energies have no zero-point or thermal part, and no spin–orbit coupling. The cell is neutral, and the surface has no defects but those named."}, "known_errors": ["Against 87 measured barriers on flat faces, mostly of metals, r²SCAN+rVV10's median error is 26% (0.08 eV), more often too high than too low, which misses our mark of 20%. Between cases that share an adatom or a substrate and differ by over 0.1 eV, it has the right order in 169 of 186 pairs, with a mean error of 47% of the mean difference. The measurements have errors too, and those of different laboratories sometimes differ severalfold. Only 9 of them aren't on metals (Ge(001), Si(001), TiO2(110), graphene), and there the median error is 31% (0.09 eV), or 26% in PBEsol.", "Against 26 measured adsorption energies of metal atoms, nearly all on metals, r²SCAN+rVV10's median error is 26% (0.53 eV; always guessing the measured median gives 15%), and it binds too strongly in 21. That misses our mark of 10%.", "A harder search from other starts, begun on another potential, was made for 19 random cases of this sort (4 slower ones, on the less symmetric faces above all, had not ended, and may do worse). It changed 1 of 18 barriers by over 0.03 eV (+0.12 eV), and 3 more had a value in only one of the searches. Rearranged structures are only met by chance, and it met one over 0.1 eV below the usual search's lowest in 4 of those cases. In one its lowest site was 0.1 eV (3%) lower.", "Thicker or wider slabs of this sort weren't tried with an adatom."], "meanings": "An adsorption energy is from the clean slab and the free atom, and is negative where the atom binds. A barrier for hopping is the highest saddle on the lowest route that was found from the adatom's lowest site to a copy of it, less that site's energy. A structure counts as rearranged, and not as a site, if an atom of the slab has left its place, or if the adatom lies over 2 Å below where it would touch the slab from above (by covalent radii).", "energies_eV": {"barrier for hopping, in the easiest direction": {"r²SCAN+rVV10": 0.286, "rev-vdW-DF2": 0.271, "RPBE": 0.255}, "adsorption energy": {"r²SCAN+rVV10": -2.654, "rev-vdW-DF2": -2.887, "RPBE": -2.125}}, "agreement_between_methods": ["The barrier for hopping spans 0.031 eV among these 3 methods, or 11% of their mean size.", "The adsorption energy spans 0.762 eV among these 3 methods, or 30% of their mean size.", "They agree on the sign of each energy that more than one of them gives."], "rates_per_second": {"about": "At 25, 100, 250 and 400 °C, for crossing one copy of that saddle from the site that its barrier counts from, by transition-state theory with no tunnelling or recrossing. Every method takes r²SCAN+rVV10's prefactors, which treat the adatom alone, on a held slab, as a quantum harmonic oscillator. The prefactors haven't been checked against measurements, and an error of 0.1 eV in a barrier changes a rate 49-fold at 25 °C and 5.6-fold at 400 °C.", "hopping, in the easiest direction": {"prefactor": "1.6e12, 1.6e12, 1.6e12, 1.6e12 (from vibrations of 2.1, 2.1 and 4.4 THz at the site, and 2.8 and 4.3 THz across the saddle)", "r²SCAN+rVV10": "2.4e7, 2.2e8, 2.8e9, 1.2e10", "rev-vdW-DF2": "4.2e7, 3.5e8, 3.9e9, 1.5e10", "RPBE": "7.9e7, 5.8e8, 5.6e9, 2.0e10", "fastest_over_slowest": "3.3, 2.6, 2, 1.7"}}, "routes_in_r²SCAN+rVV10": {"barrier for hopping, in the easiest direction": "Routes of this height span the whole plane. On the corrected potential one of them has 2 moves, of 1.7 and 1.7 Å, and advances by (-2.6, 1.5) Å."}, "sites_and_saddles_in_r²SCAN+rVV10": {"lowest site": {"nearest_neighbours_A": "3 O at 2.30, 1 Ti at 2.90", "height_over_the_clean_slab's_outermost_atom_A": 1.72, "most_displaced_atom_of_the_slab": "Ti, by 0.25 Å", "adatom's_Bader_charge_e": 1.35, "adatom's_Hirshfeld_moment_muB": 0.0, "change_in_the_work_function_eV": -1.85, "atoms_around_the_adatom_A": "Pb 0.00 0.00 0.00; O -0.82 -1.42 -1.61; O -0.82 1.42 -1.61; O 1.64 0.00 -1.61; Ti 0.00 0.00 -2.90; O -3.42 0.00 -1.68; O 1.71 -2.96 -1.68; O 1.71 2.97 -1.68; Ti -2.59 -1.51 -2.66; Ti -2.59 1.51 -2.66; Ti 2.60 1.49 -2.66; Ti -0.01 -3.00 -2.66; Ti -0.01 3.00 -2.66; Ti 2.60 -1.49 -2.66"}, "saddle of the hop": {"energy_over_the_lowest_site_eV": 0.286, "nearest_neighbours_A": "2 O at 2.20, 1 O at 3.00, 1 Ti at 3.05, 1 O at 3.08, 2 Ti at 3.59", "height_over_the_clean_slab's_outermost_atom_A": 1.77, "most_displaced_atom_of_the_slab": "Ti, by 0.20 Å", "adatom's_Bader_charge_e": 1.35, "adatom's_Hirshfeld_moment_muB": 0.0, "change_in_the_work_function_eV": -1.97, "adatom's_rough_share_of_the_motion_along_the_path": 0.94, "atoms_around_the_adatom_A": "Pb 0.00 0.00 0.00; O -1.26 -0.69 -1.67; O 1.23 0.75 -1.67; O 1.24 -2.14 -1.70; Ti -0.47 0.82 -2.90; O -1.28 2.22 -1.71; Ti -0.45 -2.24 -2.77; Ti 2.16 -0.73 -2.77; N 0.42 -0.72 -3.97; Ti 2.15 2.29 -2.72; Ti -3.06 -0.72 -2.73"}, "other site 1": {"energy_over_the_lowest_site_eV": 0.012, "nearest_neighbours_A": "3 O at 2.28, 3 Ti at 3.27", "height_over_the_clean_slab's_outermost_atom_A": 1.7, "most_displaced_atom_of_the_slab": "O, by 0.15 Å", "adatom's_Bader_charge_e": 1.4, "adatom's_Hirshfeld_moment_muB": 0.0, "change_in_the_work_function_eV": -1.85, "atoms_around_the_adatom_A": "Pb 0.00 0.00 0.00; O 0.82 1.42 -1.58; O -1.64 0.00 -1.58; O 0.82 -1.42 -1.58; Ti 1.76 0.00 -2.75; Ti -0.88 -1.53 -2.75; Ti -0.88 1.53 -2.75; O -1.72 2.98 -1.68; O 3.44 0.00 -1.68; O -1.72 -2.98 -1.68; N 0.00 0.00 -3.90"}}, "clean_surface": {"work_function_eV": {"r²SCAN+rVV10": 5.64, "rev-vdW-DF2": 5.91, "RPBE": 5.61}, "top_layer's_d_band_centre_from_the_Fermi_level_eV": {"r²SCAN+rVV10": {"Ti": 0.68}}}, "free_atom": {"moment_muB": {"r²SCAN+rVV10": 2.0, "rev-vdW-DF2": 2.0, "RPBE": 2.0}, "has_fractional_occupations_in": ["rev-vdW-DF2"]}, "run_times": ["r²SCAN+rVV10 relaxation of a clean slab (108 atoms): 578 s on 16 vCPUs (AMD EPYC).", "search for sites and paths on the learned potential PET-MAD-S v1.6.0 (109 atoms): 88 s on 8 vCPUs (Intel Xeon).", "r²SCAN+rVV10 single points that steer the search in the DFT code, 2 runs (109 atoms): 13 to 23 s each on one H100.", "search for sites and paths on the learned potential PET-OMAD-S v1.0.0, corrected to the DFT points so far, 2 runs (109 atoms): 104 to 122 s each on 8 vCPUs (Intel Xeon).", "r²SCAN+rVV10 points that settle a minimum, and its search for lower states, in the DFT code, 2 runs (109 atoms): 49 to 57 s each on one H100.", "r²SCAN+rVV10 points that settle a saddle, and its search for lower states, in the DFT code (109 atoms): 65 s on one H100.", "r²SCAN+rVV10 single point of a clean slab, with the search for lower states, in the DFT code (108 atoms): 621 s on 16 vCPUs (AMD EPYC).", "r²SCAN+rVV10 states of a free atom in the DFT code (1 atoms): 298 s on 8 vCPUs (AMD EPYC).", "r²SCAN+rVV10 single points for the adatom's vibrations in the DFT code, 2 runs (109 atoms): 31 to 39 s each on one H100.", "rev-vdW-DF2 relaxation of a clean slab, 2 runs (108 atoms): 31 to 286 s each on 16 vCPUs (AMD EPYC).", "rev-vdW-DF2 single point of a clean slab, with the search for lower states, in the DFT code (108 atoms): 261 s on 16 vCPUs (AMD EPYC).", "rev-vdW-DF2 states of a free atom in the DFT code (1 atoms): 73 s on 8 vCPUs (AMD EPYC).", "rev-vdW-DF2 points that settle a minimum, and its search for lower states, in the DFT code, 2 runs (109 atoms): 36 to 41 s each on one H100.", "rev-vdW-DF2 points that settle a saddle, and its search for lower states, in the DFT code (109 atoms): 50 s on one H100.", "RPBE relaxation of a clean slab, 2 runs (108 atoms): 24 to 261 s each on 16 vCPUs (AMD EPYC).", "RPBE single point of a clean slab, with the search for lower states, in the DFT code (108 atoms): 226 s on 16 vCPUs (AMD EPYC).", "RPBE states of a free atom in the DFT code (1 atoms): 71 s on 8 vCPUs (AMD EPYC).", "RPBE points that settle a minimum, and its search for lower states, in the DFT code, 2 runs (109 atoms): 32 s each on one H100.", "RPBE points that settle a saddle, and its search for lower states, in the DFT code (109 atoms): 49 s on one H100."]}